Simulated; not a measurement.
{"material": "amorphous Ba₂Ga₂O₅ on GaN", "family": "amorphous insulators on GaN and silicon carbide", "design": {"channel": "GaN", "host": "Ga", "guest": "Ba", "share": 0.5, "nitrogen": 0}, "what": "one cell of amorphous Ba₂Ga₂O₅", "formula": "Ba24Ga24O60", "method": "Quenched from the melt with the learned potential PET-MAD, which also gave the vibrations, and relaxed with its cell in r²SCAN (our DFT code). The gap with vibrations is from one snapshot, so its difference from the gap at rest is noisy. A gap is at Γ. It passes over one filled level for every 20 anions, and up to as many empty ones that are spread over fewer than ten atoms. The optical permittivity is from r²SCAN in VASP.", "check_against_measurements": {"summary": "Barriers for holes were compared with 18 photoemission values from three groups, mostly of simple oxides on GaN. A change of insulator within one group's values was 0.63 eV off, against 1.03 eV for predicting no change, but among the metal oxides alone it was hardly better than predicting no change. Barriers for electrons failed the same check (1.6 eV off, no better than no change), and oxynitrides, the interface's own dipole and the other properties are unchecked.", "properties": {"barrier for holes": {"bar": "missed, with an error in a change of 0.63 eV, where 0.5 was allowed and predicting no change gives 1.03", "least_change_taken_as_resolved": "0.65 eV"}}, "failed": {"barrier for electrons": "an error in a change of 1.63 eV, against a bar of 0.50 and 1.60 for predicting no change"}}, "known_limit": "Against 12 measured cases on GaN and SiC, ten of this method's conduction edges were within about 0.8 eV, as often high as low. MgO's was about 3 eV too low, and that of an oxide of Al and Ti 1.5 eV too high. So a change in the barrier for electrons between insulators was no better than predicting none.", "caveats": ["By our own rule, a cell is partly crystallised if its cations' strongest Bragg peak is over half a perfect crystal's. Glassy ones have 0.15 to 0.4 of it, and some lie between.", "The hybrid's gaps of these glasses can miss those of real films by about 2 eV either way. Silica's is 9.9 eV against a measured 8.9 (Afanas'ev and Stesmans, 2000), and MgO's barriers on GaN are 2.3 eV for holes and 0.1 for electrons, against a measured 1.2 and 2.8 (Supardan and colleagues, 2019)."], "quench_ps": 13.8, "partly_crystallised": false, "density_g_cm3": 5.07, "optical_permittivity_zz": 3.259, "gap_ev": {"r2scan": 3.103, "hse06": 4.109, "dielectric_dependent_pbe0": 5.357, "dielectric_dependent_pbe0_with_vibrations": 5.078}, "cations": {"Ba": {"anions_around": 6.125, "median_bond_angstrom": 2.765}, "Ga": {"anions_around": 4.0, "median_bond_angstrom": 1.854}}, "largest_force_left_ev_angstrom": 0.034, "structure_from_learned_potential": {"lattice_angstrom": [[12.492, 0.0, 0.0], [0.0, 12.492, 0.0], [0.0, 0.0, 12.492]], "sites_fractional": [["Ga", 0.3407, 0.5642, 0.9226], ["O", 0.9305, 0.0224, 0.8408], ["O", 0.4995, 0.2529, 0.8922], ["Ga", 0.8127, 0.2475, 0.0782], ["Ba", 0.2505, 0.1033, 0.4822], ["Ga", 0.365, 0.5357, 0.1833], ["O", 0.0755, 0.6495, 0.2188], ["Ba", 0.6477, 0.113, 0.8726], ["Ba", 0.8661, 0.4357, 0.7429], ["O", 0.0245, 0.8881, 0.0777], ["Ba", 0.9406, 0.2527, 0.4132], ["O", 0.2216, 0.6579, 0.9217], ["Ga", 0.8587, 0.4886, 0.0248], ["Ba", 0.3986, 0.2103, 0.717], ["Ba", 0.0027, 0.5577, 0.4824], ["Ba", 0.9865, 0.6968, 0.9285], ["Ga", 0.9229, 0.1711, 0.8554], ["Ga", 0.7999, 0.4198, 0.254], ["Ba", 0.6177, 0.271, 0.4652], ["O", 0.6025, 0.1666, 0.6553], ["O", 0.2996, 0.4455, 0.8507], ["O", 0.4144, 0.2244, 0.5089], ["O", 0.5595, 0.6861, 0.2205], ["Ga", 0.2333, 0.7574, 0.8113], ["O", 0.4148, 0.8813, 0.1855], ["O", 0.6946, 0.1598, 0.0711], ["Ba", 0.761, 0.7379, 0.3122], ["O", 0.7532, 0.9965, 0.6862], ["O", 0.7281, 0.9001, 0.9092], ["O", 0.5048, 0.8489, 0.7587], ["O", 0.6617, 0.445, 0.2132], ["O", 0.0437, 0.2402, 0.7999], ["O", 0.8072, 0.2204, 0.7773], ["O", 0.2309, 0.4852, 0.2202], ["Ga", 0.3159, 0.3327, 0.5187], ["O", 0.2473, 0.0255, 0.1347], ["Ga", 0.8234, 0.9285, 0.7988], ["O", 0.3071, 0.7059, 0.6923], ["O", 0.9253, 0.1814, 0.0045], ["Ba", 0.2099, 0.8171, 0.0785], ["O", 0.4508, 0.4799, 0.2854], ["Ga", 0.4009, 0.1564, 0.9529], ["O", 0.4308, 0.8105, 0.4115], ["Ga", 0.3977, 0.947, 0.7966], ["Ba", 0.0544, 0.0382, 0.2088], ["Ga", 0.3009, 0.1592, 0.1778], ["O", 0.8488, 0.2873, 0.2156], ["Ga", 0.7352, 0.5169, 0.4912], ["O", 0.4586, 0.6402, 0.8656], ["Ba", 0.1421, 0.0274, 0.8049], ["O", 0.8189, 0.6364, 0.5053], ["O", 0.4055, 0.5189, 0.048], ["Ba", 0.7129, 0.7564, 0.6237], ["O", 0.3237, 0.6754, 0.2311], ["O", 0.636, 0.0838, 0.3752], ["Ga", 0.7493, 0.1482, 0.6574], ["O", 0.8781, 0.8018, 0.7454], ["O", 0.894, 0.0351, 0.3411], ["O", 0.7747, 0.3713, 0.0055], ["O", 0.805, 0.1775, 0.53], ["O", 0.7205, 0.9198, 0.22], ["O", 0.0122, 0.603, 0.7084], ["Ba", 0.559, 0.057, 0.1927], ["O", 0.3391, 0.0081, 0.6765], ["O", 0.4141, 0.1995, 0.0945], ["O", 0.383, 0.4418, 0.5892], ["Ga", 0.7518, 0.9937, 0.3479], ["O", 0.696, 0.4452, 0.6121], ["Ba", 0.4266, 0.602, 0.4756], ["Ba", 0.5542, 0.9837, 0.5341], ["Ba", 0.5338, 0.4608, 0.7348], ["Ga", 0.3138, 0.9642, 0.2589], ["O", 0.1856, 0.2502, 0.1843], ["O", 0.2237, 0.2866, 0.6356], ["Ba", 0.9216, 0.9759, 0.5395], ["Ga", 0.1959, 0.6174, 0.2941], ["O", 0.0121, 0.4805, 0.0386], ["Ba", 0.197, 0.4978, 0.6883], ["O", 0.2163, 0.3126, 0.4114], ["Ba", 0.553, 0.8074, 0.9689], ["O", 0.0662, 0.1218, 0.5852], ["O", 0.0266, 0.7898, 0.5456], ["O", 0.5389, 0.6431, 0.6449], ["Ba", 0.5565, 0.3579, 0.0587], ["Ga", 0.1751, 0.3614, 0.282], ["O", 0.2987, 0.8713, 0.8784], ["Ba", 0.2246, 0.8119, 0.5119], ["O", 0.1033, 0.8125, 0.7746], ["O", 0.2687, 0.1642, 0.8958], ["Ga", 0.4506, 0.7129, 0.7347], ["O", 0.0099, 0.3751, 0.5993], ["O", 0.2053, 0.6205, 0.437], ["Ga", 0.4456, 0.767, 0.2737], ["O", 0.863, 0.5346, 0.1776], ["Ga", 0.0767, 0.2541, 0.6491], ["O", 0.0405, 0.4239, 0.2936], ["O", 0.8339, 0.5754, 0.9135], ["O", 0.4629, 0.0234, 0.9091], ["Ba", 0.1594, 0.3254, 0.9666], ["Ga", 0.016, 0.5189, 0.1819], ["Ba", 0.8423, 0.975, 0.0609], ["O", 0.6263, 0.5785, 0.4101], ["O", 0.8105, 0.4232, 0.4011], ["O", 0.2007, 0.9344, 0.3449], ["Ga", 0.0033, 0.7466, 0.6813], ["O", 0.3672, 0.0979, 0.2986], ["O", 0.7335, 0.8865, 0.4558], ["Ga", 0.5807, 0.547, 0.2747]]}, "structure_after_r2scan": {"lattice_angstrom": [[12.532, -0.048, 0.246], [-0.048, 12.412, -0.172], [0.246, -0.172, 12.492]], "sites_fractional": [["Ga", 0.3382, 0.5596, 0.9173], ["O", 0.9509, 0.0323, 0.8372], ["O", 0.4908, 0.2708, 0.8776], ["Ga", 0.8125, 0.2779, 0.0541], ["Ba", 0.2463, 0.1037, 0.4682], ["Ga", 0.3583, 0.5402, 0.1838], ["O", 0.0647, 0.6595, 0.2625], ["Ba", 0.6345, 0.0993, 0.8689], ["Ba", 0.8646, 0.418, 0.7208], ["O", 0.0601, 0.8659, 0.0498], ["Ba", 0.9379, 0.2429, 0.3948], ["O", 0.2207, 0.6561, 0.9159], ["Ga", 0.8454, 0.5278, 0.0625], ["Ba", 0.3853, 0.1964, 0.7076], ["Ba", 0.9999, 0.5632, 0.4836], ["Ba", 0.9923, 0.7075, 0.9377], ["Ga", 0.9263, 0.1793, 0.8357], ["Ga", 0.7879, 0.4123, 0.2615], ["Ba", 0.6217, 0.2574, 0.471], ["O", 0.5994, 0.1472, 0.6543], ["O", 0.2905, 0.4426, 0.8453], ["O", 0.4161, 0.2182, 0.5034], ["O", 0.5586, 0.6815, 0.2275], ["Ga", 0.2374, 0.7499, 0.8026], ["O", 0.4249, 0.8847, 0.1918], ["O", 0.6973, 0.1835, 0.0522], ["Ba", 0.753, 0.7176, 0.3218], ["O", 0.7679, 0.9899, 0.696], ["O", 0.7555, 0.9286, 0.9341], ["O", 0.5139, 0.8517, 0.7425], ["O", 0.658, 0.443, 0.2063], ["O", 0.0323, 0.2632, 0.7725], ["O", 0.7996, 0.2142, 0.774], ["O", 0.2196, 0.5008, 0.2218], ["Ga", 0.3222, 0.3311, 0.5082], ["O", 0.2405, 0.0169, 0.1288], ["Ga", 0.8405, 0.9361, 0.8112], ["O", 0.3233, 0.6966, 0.6899], ["O", 0.9301, 0.2146, 0.9814], ["Ba", 0.2685, 0.8046, 0.0603], ["O", 0.4384, 0.4806, 0.2829], ["Ga", 0.3903, 0.1792, 0.9424], ["O", 0.4387, 0.8107, 0.4206], ["Ga", 0.3998, 0.9423, 0.7782], ["Ba", 0.044, 0.8784, 0.25], ["Ga", 0.2912, 0.1588, 0.1626], ["O", 0.8469, 0.293, 0.1968], ["Ga", 0.7226, 0.5067, 0.497], ["O", 0.4596, 0.6332, 0.8668], ["Ba", 0.1422, 0.0071, 0.9063], ["O", 0.8079, 0.6259, 0.5078], ["O", 0.3945, 0.5208, 0.046], ["Ba", 0.7172, 0.7666, 0.6331], ["O", 0.3232, 0.684, 0.2366], ["O", 0.6382, 0.0748, 0.3603], ["Ga", 0.7457, 0.1361, 0.6556], ["O", 0.8819, 0.7999, 0.7632], ["O", 0.8933, 0.0098, 0.3153], ["O", 0.7825, 0.4113, 0.9975], ["O", 0.8053, 0.1625, 0.5269], ["O", 0.7185, 0.9073, 0.1998], ["O", 0.0041, 0.5998, 0.7062], ["Ba", 0.5577, 0.0682, 0.1835], ["O", 0.3467, 0.9906, 0.652], ["O", 0.4159, 0.1952, 0.0862], ["O", 0.3832, 0.4383, 0.5866], ["Ga", 0.7478, 0.9775, 0.3341], ["O", 0.6894, 0.4281, 0.6143], ["Ba", 0.4274, 0.6081, 0.4909], ["Ba", 0.5396, 0.9722, 0.5242], ["Ba", 0.5215, 0.4485, 0.736], ["Ga", 0.3109, 0.9674, 0.2503], ["O", 0.192, 0.2656, 0.1683], ["O", 0.2203, 0.283, 0.6192], ["Ba", 0.9194, 0.9777, 0.5331], ["Ga", 0.1987, 0.6284, 0.3115], ["O", 0.9995, 0.5179, 0.0558], ["Ba", 0.1935, 0.4918, 0.6837], ["O", 0.2304, 0.318, 0.3981], ["Ba", 0.6504, 0.779, 0.0356], ["O", 0.0554, 0.1342, 0.5399], ["O", 0.0205, 0.7905, 0.5478], ["O", 0.5552, 0.6377, 0.6501], ["Ba", 0.5528, 0.3657, 0.0477], ["Ga", 0.1774, 0.3672, 0.2777], ["O", 0.3038, 0.8669, 0.8662], ["Ba", 0.2296, 0.822, 0.5385], ["O", 0.1132, 0.8083, 0.7632], ["O", 0.2506, 0.1829, 0.914], ["Ga", 0.4652, 0.7105, 0.7425], ["O", 0.0054, 0.3754, 0.5751], ["O", 0.2109, 0.6257, 0.4528], ["Ga", 0.4469, 0.7708, 0.2811], ["O", 0.8591, 0.5397, 0.2182], ["Ga", 0.0733, 0.2558, 0.6242], ["O", 0.0389, 0.4206, 0.2972], ["O", 0.8033, 0.6583, 0.0235], ["O", 0.4385, 0.0489, 0.8751], ["Ba", 0.1349, 0.3398, 0.9685], ["Ga", 0.0122, 0.5286, 0.2031], ["Ba", 0.8622, 0.0239, 0.0823], ["O", 0.6193, 0.5648, 0.4114], ["O", 0.7878, 0.4, 0.4058], ["O", 0.2152, 0.9147, 0.3485], ["Ga", 0.002, 0.7456, 0.6849], ["O", 0.358, 0.1046, 0.2842], ["O", 0.7337, 0.8808, 0.4485], ["Ga", 0.5714, 0.5388, 0.2771]]}, "run_times": ["r²SCAN and HSE06 on the channel's crystal in our DFT code (4 atoms): 11 s on 16 vCPUs (Intel Xeon).", "melt, quench and vibrations of the glass with PET-MAD, 6 runs (108 atoms): 1,733 to 1,853 s each on 4 vCPUs (AMD EPYC).", "r²SCAN relaxation of the glass in our DFT code, 6 runs (108 atoms): 305 to 753 s each on 16 vCPUs (AMD EPYC, Intel Xeon).", "levels of the glass in our DFT code, once with HSE06 and twice with dielectric-dependent PBE0, 6 runs (108 atoms): 420 to 962 s each on 16 vCPUs (AMD EPYC, Intel Xeon).", "melt and quench of the insulator on the channel with PET-MAD, 10 runs (285 atoms): 1,143 to 1,319 s each on 16 vCPUs (AMD EPYC).", "r²SCAN relaxation of the stack in our DFT code, 10 runs (375 atoms): 440 to 1,675 s each on 16 vCPUs (Intel Xeon)."]}